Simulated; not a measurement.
{"formula": "Ru3Al2Si3", "space_group": "P-1", "property": "point defect", "of": {"defect": "interstitial H"}, "method": {"name": "HSE06 supercell at one k-point, with the atoms held where r²SCAN left them after a search in PBEsol, and corrected for its size", "program": "VASP 6.6.1, with our DFT code for the band gap and the permittivities, and pydefect 0.10.1 for the correction", "known_error": "Hydrogen's levels were 0.09 eV from measured ones on average in eight semiconductors."}, "notes": ["Only its likeliest places were calculated, so a lower one may have been missed. Only the nearest neighbours are listed, so longer bonds may be left out.", "The remaining notes are on the crystal's structure and ground state.", "In an intermetallic compound, boride, carbide or silicide of a transition metal, the gap in r²SCAN can be too wide as well as too narrow."], "caution": "Some of these results are doubtful; see the notes after them.", "structure": {"cell": {"a": 4.756, "b": 6.635, "c": 7.817, "alpha": 102.7, "beta": 106.35, "gamma": 100.59}, "sites": [["Ru", "2i", 0.0399, 0.2886, 0.4217], ["Ru", "2i", 0.1372, 0.32, 0.0571], ["Ru", "2i", 0.3683, 0.0269, 0.2343], ["Al", "2i", 0.048, 0.643, 0.2681], ["Al", "2i", 0.4219, 0.6749, 0.0592], ["Si", "2i", 0.1891, 0.9771, 0.8884], ["Si", "2i", 0.2657, 0.0253, 0.5227], ["Si", "2i", 0.4589, 0.5848, 0.6484]], "relaxed_in": "r²SCAN", "starting_structure": "a guess, made by putting other elements into another crystal's structure, and relaxing or resizing it with learned potentials"}, "values": {"host_band_gap_eV": 0.6, "stable_charges": [1, 0], "transition_levels": [{"charges": "+1/0", "above_valence_band_eV": null, "below_conduction_band_eV": null}]}, "ground_state": {"method": "r²SCAN", "program": "our DFT code", "energy_above_hull_meV_per_atom": 0, "magnetic_order": "none"}, "notes_on_the_results": {"notes": ["Charges from +1 to −1 were calculated, in a supercell of 80 atoms whose images lie 10.5 Å apart. There, at one mean-value k-point, away from Γ, VASP relaxed twelve defect structures with PBEsol, and then, with r²SCAN, the best at each charge that the defect held. A relaxation stops, often at its first step in the second functional, once it is predicted to gain under 4 meV more in the first or 8 meV in the second, and that gain is counted. One that runs out of steps may have up to 50 meV left. The size correction (after Kumagai and Oba) uses a static permittivity of 35 to 43 by axis, from our DFT code's perturbation theory with r²SCAN. That functional gives this crystal a direct gap of only 0.19 eV, so the permittivity is a rough one, from a coarse k-mesh that avoids the points of high symmetry.", "VASP then ran HSE06 on three of the defect's structures and on the perfect cell, with the atoms held. Those are the states that were stable in r²SCAN or might become so, and the hybrid hasn't tested any other charge. The valence-band top is the perfect cell's highest level, moved by r²SCAN's step from its k-point to the true top, and the gap of 0.6 eV is HSE06's by our DFT code.", "A carrier that is widely spread in r²SCAN isn't shown to be localised in the hybrid. In so small a cell its exchange with itself and the size correction then make its level too deep, so that isn't settled.", "As the Fermi level rises through the gap, the defect's charge goes from +1 to 0. (+1/0) isn't settled, and came out 0.46 eV above the valence-band top and 0.14 eV below the conduction-band bottom. No negative state was found to be stable in the gap (though the crossing (0/−1) lies only 0.07 eV inside the conduction band).", "Counting from the valence-band top, the study from r²SCAN's energies, in the same gap, has (+1/0) shallow, under 0.01 eV from the conduction-band bottom by a hydrogen-like model.", "At a charge of +1, it has 2 Ru at 1.74 to 1.85 Å, 1 Al at 2.00 Å and 1 Si at 2.11 Å. At a charge of 0, with one unpaired electron and 63% of the atoms' spin on three Ru, it has 2 Ru at 1.73 to 1.86 Å, 1 Al at 1.99 Å and 1 Si at 2.10 Å."]}, "run_times": {"this_property": ["Our DFT code, r²SCAN single point (16 atoms, 45 k-points): 10 s on 4 vCPUs (AMD EPYC).", "Our DFT code, HSE06 single point with band energies, 2 runs (16 atoms, 72 k-points): 4.1 min (bands at 5 k-points) and 4.9 min (bands at 7 k-points) on 16 vCPUs (AMD EPYC).", "Our DFT code, r²SCAN single point with band energies (16 atoms, 96 k-points, bands at 4 k-points): 7 s on 16 vCPUs (AMD EPYC).", "Our DFT code, r²SCAN DFPT permittivity and Born charges with their ground state (16 atoms, 45 k-points): 2.4 min on 16 vCPUs (AMD EPYC).", "Our DFT code, r²SCAN DFPT Γ-point phonons with their ground state (16 atoms, 45 k-points): 44 s on 16 vCPUs (AMD EPYC).", "pydefect, finite-size charge corrections, 14 runs: 2 to 3 s each on 4 vCPUs (AMD EPYC), summing to 39 s.", "Its runs, timed or not, include those on the perfect crystal, and the semilocal search for the defect's structures."]}}